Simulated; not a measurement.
{"formula": "AgAu2Al2", "space_group": "P-1", "property": "Bader charges", "method": {"name": "r²SCAN, with Bader's analysis of the density", "program": "our DFT code", "known_error": "In our tests on over 100 crystals, our DFT code's and VASP's mean charges of an element differed by 0.01 e in the median, and by about 0.3 e at most, in perchlorates, where our DFT code's match a calculation with all the electrons."}, "notes": ["Sites are numbered by element in the order of the structure's list, and are given only where an element's atoms differ by 0.05 e or more.", "A Bader charge is not an oxidation state: in a salt it's usually smaller, and in an alloy it also counts how the atoms share the space.", "Our own script averages the atoms' charges, and gives any maximum of the density on a bond between two like atoms of a non-metal or metalloid to those atoms.", "Electrons between the atoms, as in an electride, count as an atom's unless the density has a maximum there.", "The values leave out spin–orbit coupling."], "structure": {"cell": {"a": 5, "b": 5.04, "c": 7.148, "alpha": 78.62, "beta": 75.91, "gamma": 78.5}, "sites": [["Ag", "2i", 0.1231, 0.2398, 0.1999], ["Au", "2i", 0.1181, 0.2566, 0.6127], ["Au", "2i", 0.4662, 0.4256, 0.8228], ["Al", "2i", 0.2931, 0.9308, 0.9112], ["Al", "2i", 0.3345, 0.7766, 0.5089]], "relaxed_in": "r²SCAN", "starting_structure": "a calculated one from the Alexandria database"}, "values": {"mean_charges_e": {"Ag": -0.32, "Au": -1.52, "Al": 1.69}, "charges_of_unlike_sites_e": {"Au1": -1.48, "Au2": -1.56, "Al1": 1.53, "Al2": 1.84}, "mean_basin_volumes_Å3": {"Ag": 19.0, "Au": 24.7, "Al": 8.1}}, "ground_state": {"method": "r²SCAN", "program": "our DFT code", "energy_above_hull_meV_per_atom": 84, "magnetic_order": "none"}, "run_times": {"this_property": ["Our DFT code, r²SCAN single point with Bader charges (10 atoms, 576 k-points): 25 s on 16 vCPUs (AMD EPYC)."]}}